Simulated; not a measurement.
{"formula": "Rb4Ce3ScS8", "space_group": "R-3m", "property": "relaxed structure and formation energy", "method": {"name": "r²SCAN+rVV10", "program": "dft"}, "notes": ["A learned potential took the relaxation's first steps, and DFT finished it. No distortion of lower symmetry was looked for, except any that an order of spins or orbitals brings, so the crystal may be unstable against one.", "The hull is built from a list of measured and predicted phases of these elements, in the same method. Most of those were relaxed by a learned potential and then loosely by DFT, which in a few left the potential's cell as it was.", "In our tests the cohesive energies of 22 transition metals missed by 0.4 eV per atom on average, and a compound carries its elements' errors in proportion.", "A label such as Rb1 counts that element's sites, in the structure's order.", "The formation energy is relative to bcc Rb, fcc Ce, hcp Sc (ferromagnetic in r²SCAN+rVV10, unlike the real metal; the moments lower that metal by about 40 meV per Sc atom) and orthorhombic S₈.", "Our list of phases has no other structure of this formula, so none was compared.", "r²SCAN leaves the 4f electron of trivalent Ce at the Fermi level, which can make an insulator a metal. A partly filled 4f shell has several states in r²SCAN, and a calculation can end in one that is up to 0.1 eV per atom above the lowest.", "Beside the open 4f shell of trivalent Ce, Eu or Yb, the gap in r²SCAN+rVV10 usually opens at the 4f levels, and was 4 to 8 times too narrow in our tests on five oxides.", "r²SCAN+rVV10 can choose the wrong magnetic order, or give one to a crystal that really has none.", "The moment on Ce is the spin alone, without the orbital moment, which opposes the spin and is usually larger."], "caution": "Some of these results are doubtful; see the notes after them.", "structure": {"cell": {"a": 8.285, "c": 22.803}, "sites": [["Rb", "3a", 0, 0, 0], ["Rb", "9e", 0.5, 0, 0], ["Ce", "9d", 0.5, 0, 0.5], ["Sc", "3b", 0, 0, 0.5], ["S", "6c", 0, 0, 0.2341], ["S", "18h", 0.1567, 0.8433, 0.5643]], "relaxed_in": "r²SCAN+rVV10", "before_relaxation": {"source": "a calculated one from the Alexandria database", "space_group": "R-3m", "cell": {"a": 8.305, "c": 23.003}, "sites": [["Rb", "3a", 0, 0, 0], ["Rb", "9e", 0.5, 0, 0], ["Ce", "9d", 0.5, 0, 0.5], ["Sc", "3b", 0, 0, 0.5], ["S", "6c", 0, 0, 0.233], ["S", "18h", 0.1581, 0.8419, 0.5633]]}}, "values": {"formation_energy_eV_per_atom": -2.077, "energy_above_hull_meV_per_atom": 24, "cohesive_energy_eV_per_atom": 4.9, "band_gap_eV": 0.58, "density_g_per_cm3": 3.91, "volume_Å3_per_atom": 28.24, "magnetic_order": "antiferromagnetic", "kind_of_order_is_decided_in_this_method": false, "net_moment_μB_per_formula_unit": 0.0, "dimensions_of_bonding": 3, "is_polar": false, "nearest_neighbours_Å": {"Sc–S": 2.68, "Ce–S": 2.84, "Rb–S": 3.29}, "neighbours": {"Rb1": "6 S at 3.45 Å [RbS₆ octahedron, angles 79 to 101°]", "Rb2": "6 S at 3.29 Å [RbS₆ octahedron, angles 72 to 108°]", "Ce": "6 S (2 at 2.84 and 4 at 2.87 Å) [CeS₆ octahedron, angles 80 to 100°]", "Sc": "6 S at 2.68 Å [ScS₆ octahedron, angles 87 to 93°]", "S1": "3 Ce at 2.84 Å and 3 Rb at 3.29 Å", "S2": "1 Sc at 2.68 Å, 2 Ce at 2.87 Å and 3 Rb (2 at 3.29 and 1 at 3.45 Å)"}, "lowest_mixture_of_other_formulas": [{"formula": "RbCeS2", "space_group": "R-3m", "share_of_atoms": 0.75, "formation_energy_eV_per_atom": -2.128, "structure_is_from": "the Materials Project"}, {"formula": "RbScS2", "space_group": "R-3m", "share_of_atoms": 0.25, "formation_energy_eV_per_atom": -2.024}], "energy_above_that_mixture_meV_per_atom": 24}, "notes_on_the_results": {"notes": ["Through its 6 S, Ce shares edges with 4 Ce and 2 Sc. Through its 6 S, Sc shares edges with 6 Ce. That count leaves out Rb.", "The magnetic order is undecided, since the states that were compared may fill their orbitals differently.", "Whether the band gap is direct is left open, since the calculated cell, of 32 atoms, is nearly 8 copies of a smaller one, whose bands it folds together."], "on_the_method": {"known_error": "On compounds with a large volume per atom in our tests, it missed measured formation enthalpies by 0.06 eV per atom and volumes by 1.7% on average. Its competing phases and elements may have used any of our builds. Put on one zero, their energies agreed within 0.13 meV per atom in nine of ten, but about one magnetic run in fifty ended in another state."}}, "run_times": {"relaxation_and_ground_state": ["The learned potential PET-MAD, first guess at the structure, which DFT may not use (16 atoms): 9 s on 4 vCPUs (AMD EPYC).", "r²SCAN+rVV10 single point (16 atoms, 25 k-points, spin-polarised): 4.9 min on 4 vCPUs (Intel Xeon).", "r²SCAN+rVV10 single point, 8 runs (spin-polarised): from 32 s (16 atoms, 50 k-points, light settings) to 14 min (32 atoms, 48 k-points) on 16 vCPUs, summing to 27 min.", "r²SCAN+rVV10 relaxation (16 atoms, 50 k-points, spin-polarised, 5 steps): 3.2 min on 16 vCPUs (Intel Xeon).", "r²SCAN+rVV10 single point (16 atoms, 50 k-points, light settings): 15 s on 4 vCPUs (Intel Xeon).", "r²SCAN+rVV10 single point with band energies, 3 runs (32 atoms, 48 k-points, spin-polarised): from 21 min (bands at 78 k-points) to 26 min (bands at 7 k-points) on 16 vCPUs (Intel Xeon), summing to 70 min.", "Together these used 27 vCPU-hours."]}}